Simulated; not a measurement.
{"material": "amorphous Al₇₄Si₂₆ oxynitride with 43% N", "nominal_atomic_percent": {"Al": 31.6, "N": 24.64, "O": 32.66, "Si": 11.1}, "how_its_cells_were_made": "The learned potential PET-MAD-S 1.6 cooled 6 melts of about 100 atoms (starting temperature 3500 to 4300 K) at 77 to 94 K/ps, with its pressure corrected to DFT's, to 45% of their starting temperature, and then to 300 K in a few ps. VASP, in r²SCAN+rVV10 without spin, then relaxed each glass's atoms and volume at 0 K. Springs kept the hot anions from pairing. So fast a quench leaves more disorder than a real glass has, and the composition may really crystallise or unmix.", "cell": "Number 4 of 6. One cell's values scatter about the glass's.", "atoms_in_the_cell": {"Al": 33, "N": 25, "O": 34, "Si": 11}, "structure": {"method": "A learned potential's quench, last relaxed in r²SCAN+rVV10 by our DFT code.", "cubic_cell_side_angstrom": 10.476, "positions_angstrom": {"Al": [[6.98, 0.11, 0.65], [7.34, 0.51, 3.74], [2.02, 8.12, 6.43], [4.19, 3.5, 0.26], [7.97, 5.02, 1.45], [8.1, 2.96, 7.23], [5.86, 1.71, 8.59], [1.58, 1.88, 0.68], [3.11, 4.14, 2.85], [0.61, 4.06, 6.45], [3.85, 10.39, 7.17], [9.09, 4.39, 9.06], [1.15, 2.68, 3.75], [3.53, 7.33, 4.26], [7.46, 5.4, 6.34], [6.67, 10.23, 6.52], [9.58, 9.6, 7.02], [8.75, 3.48, 4.06], [4.96, 9.63, 2.63], [7.04, 9.12, 9.02], [3.66, 5.03, 6.75], [2.39, 6.51, 1.47], [5.92, 2.68, 2.62], [7.45, 7.99, 1.69], [4.93, 7.43, 7.07], [3.71, 0.46, 10.22], [8.38, 2.33, 1.47], [10.02, 6.89, 0.07], [0.04, 4.47, 1.62], [1.07, 9.49, 8.78], [6.6, 8.0, 4.72], [6.02, 4.89, 9.13], [4.92, 5.61, 1.54]], "N": [[4.77, 3.59, 5.97], [8.91, 1.56, 3.35], [6.03, 1.7, 4.13], [1.2, 0.9, 3.84], [9.72, 6.11, 8.98], [9.09, 3.89, 0.5], [3.22, 7.74, 10.44], [9.33, 5.01, 3.02], [3.21, 0.99, 5.81], [4.87, 9.87, 0.75], [5.2, 9.24, 6.82], [3.41, 6.84, 6.04], [0.34, 8.28, 7.35], [4.67, 3.78, 2.02], [1.95, 10.4, 10.41], [1.81, 8.25, 2.1], [7.59, 3.68, 5.5], [1.41, 3.3, 2.02], [2.34, 3.71, 6.83], [4.57, 5.88, 8.27], [7.44, 4.62, 8.06], [2.12, 8.89, 4.68], [3.46, 5.23, 0.23], [6.62, 1.61, 6.88], [3.42, 6.01, 2.92]], "O": [[3.29, 2.05, 0.36], [10.1, 0.1, 8.53], [0.76, 5.96, 1.0], [10.47, 3.38, 4.87], [8.7, 6.26, 5.48], [5.63, 7.41, 1.39], [5.36, 3.22, 9.43], [0.43, 2.15, 9.91], [7.42, 3.64, 2.58], [9.71, 0.17, 5.65], [5.04, 8.26, 3.84], [6.4, 5.21, 0.46], [0.57, 5.81, 6.47], [2.78, 3.15, 4.26], [8.88, 0.86, 0.49], [7.76, 7.36, 3.42], [7.91, 9.3, 7.52], [6.85, 9.78, 2.42], [8.39, 2.16, 8.83], [0.13, 7.15, 3.93], [6.29, 6.77, 6.02], [5.67, 8.03, 9.25], [6.62, 0.33, 9.39], [9.8, 3.59, 7.53], [2.54, 9.35, 7.73], [4.24, 0.9, 8.6], [3.69, 0.14, 3.2], [6.66, 1.7, 1.32], [1.9, 6.44, 8.53], [7.26, 9.66, 4.95], [8.57, 6.75, 1.08], [0.53, 8.36, 10.18], [7.69, 8.96, 0.2], [10.04, 9.48, 3.28]], "Si": [[4.86, 8.28, 0.17], [9.58, 1.34, 9.53], [0.87, 8.51, 3.48], [3.26, 6.25, 9.37], [9.17, 6.4, 3.96], [1.88, 8.85, 0.57], [2.62, 0.15, 4.42], [3.29, 2.72, 5.84], [6.14, 2.67, 5.53], [0.34, 6.6, 7.83], [10.08, 0.45, 4.07]]}}, "density": {"method": "The volume that VASP's r²SCAN+rVV10 gave after the learned potential's quench.", "known_error": "It was 4% from the measured density (root mean square) in 45 oxide glasses and dense films.", "g_per_cm3": 3.02}, "thermal_conductivity": {"method": "Calculated by the harmonic theory of Allen and Feldman, in r²SCAN+rVV10 without spin, by our plane-wave PAW DFT code. That relaxed the cell's atoms again at its volume, to 0.003 eV/Å, and found its force constants by perturbation theory, at 500 eV and Γ. They were interpolated to 4×4×4 wavevectors, with the long-ranged forces of the Born charges. A mode's diffusivity sums its couplings to the others by the heat flux, and we gave that sum's delta function a Gaussian's standard deviation of 1.6 meV, which is four spacings of the lower half of the modes. The modes have Bose–Einstein statistics, and the structure is frozen at every temperature. Anharmonicity, the long free paths of sound waves, any electrons' heat and a film's interfaces are left out.", "known_error": "It usually reads low, and it failed its check on films. For about 55 bulk oxide glasses at room temperature, it gave a median 0.8 of the measured value, and 0.65 to 1.1 for eight in ten. About a quarter of those were measured as diffusivities, which we multiplied by our own heat capacities. For 19 oxide and nitride films the median was 0.8 too, but that range was 0.5 to 1.6, and it predicted the changes between one laboratory's films no better than assuming none. In–Zn and In–Ga–Zn oxides read 0.45 to 0.75, and no oxide of Hf or Zr could be checked. Other temperatures are nearly unchecked, and the cold values can be much lower still, as Si₃N₄'s was at 100 K.", "cautions": ["Some of these results are doubtful; see the notes after them."], "at_300_k_w_per_m_k": 1.41, "along_x_y_and_z_at_300_k_w_per_m_k": [1.38, 1.46, 1.38], "by_temperature_w_per_m_k": {"100 K": 0.53, "150 K": 0.849, "200 K": 1.09, "250 K": 1.27, "300 K": 1.41, "400 K": 1.58, "500 K": 1.68, "600 K": 1.74}, "notes_on_the_results": {"cautions": ["In this cell, halving or doubling the Gaussian changes the value at 100 K by 13%."]}}, "dielectric_response": {"method": "Perturbation theory in r²SCAN+rVV10 by our DFT code, on a shifted 2×2×2 mesh, with the ions' part from the harmonic modes at Γ. One soft mode can dominate that part in a cell.", "known_error": "These weren't themselves checked against measurements. In 356 oxide cells both constants were a median 2% above those of a method in VASP, whose static constant erred by about 25% against measured oxides. That one was 1.6 to 1.8 times too high for five of nine films with much La or Zr, and only 0.4 to 0.6 of the four highest measured constants, those of Nb₂O₅, SrTa₂O₆, LaLuO₃ and a bismuth borate.", "electronic_dielectric_constant": 3.33, "static_dielectric_constant": 8.4, "mean_born_charges_e": {"Al": 2.72, "N": -2.28, "O": -1.97, "Si": 3.12}}, "run_times": ["r²SCAN+rVV10 relaxation, perturbation theory with a field and Allen–Feldman sums in our DFT code (103 atoms): 359 s on 16 vCPUs (AMD EPYC)."]}